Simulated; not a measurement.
{"formula": "ZrC", "space_group": "Fm-3m", "property": "relaxed structure and ground state", "method": {"name": "r²SCAN", "program": "VASP 6.6.1", "in_general": "The crystal is relaxed with density functional theory in VASP, a plane-wave PAW code, using r²SCAN, a meta-GGA functional, with spin. DFT starts from a learned potential's guess (PET-MAD or PET-OMat) where that lies near the starting structure, and from the starting structure too where the guess goes far. A few collinear magnetic orders are tried wherever a moment survives, and the relaxation keeps the starting symmetry unless such an order lowers it. All this is at 0 K, for perfectly ordered crystals, without zero-point energy, spin–orbit coupling, a Hubbard U or long-range dispersion forces. VASP gives the energies, forces and stresses, and our own optimiser moves the atoms and the cell, with the stress corrected for the finite cutoff."}, "values": {"volume_Å3_per_atom": 13.08, "density_g_per_cm3": 6.55, "formation_energy_eV_per_atom": -0.999, "cohesive_energy_eV_per_atom": 7.65, "band_gap_eV": 0.0, "magnetic_order": "none"}, "structure": {"cell": {"a": 4.712}, "sites": [["Zr", "4a", 0, 0, 0], ["C", "4b", 0.5, 0.5, 0.5]], "relaxed_in": "r²SCAN", "starting_structure": "a measured one from the Crystallography Open Database", "before_relaxation": {"space_group": "Fm-3m", "cell": {"a": 4.7}, "sites": [["Zr", "4a", 0, 0, 0], ["C", "4b", 0.5, 0.5, 0.5]]}}, "measured": ["Measured at 298 K: a = 4.700 Å (Journal of Solid State Chemistry, 2012; COD 1562921). The relaxed volume is 0.8% larger."], "notes_on_the_results": {"notes": ["Relaxed ZrC: space group Fm-3m, 2 atoms in the primitive cell, 13.08 Å³ per atom, 6.55 g/cm³", "Neighbours: Zr has 6 C at 2.36 Å and 12 Zr at 3.33 Å [ZrC₆ octahedron]. C has 6 Zr at 2.36 Å.", "Formation energy: −0.999 eV per atom, from ω-Zr (space group P6/mmm, lower in r²SCAN than its usual form) and graphite (space group P6_3/mmc).", "Cohesive energy: 7.65 eV per atom, from free atoms. The elements' own are Zr 5.68, C 7.61. These all leave out spin–orbit coupling, which usually lowers a free atom's energy more than a bound one's, and so would probably lower the crystal's cohesive energy by up to about 0.05 eV per atom.", "Magnetism: no moments. No lower state came from starting with parallel spins.", "Band gap (r²SCAN): none, so it is a metal. Its electrons could fill whole bands, but these overlap the next by at least 1.32 eV. The density of states at the Fermi level, averaged over about 0.1 eV, is 0.13 per eV per atom."]}, "run_times": {"this_calculation": ["VASP, r²SCAN single point, 3 runs (2 atoms, light settings): from 17 s (12×12×12 k-mesh) to 27 s (12×12×12 k-mesh, spin-polarised) on 4 vCPUs (AMD EPYC), summing to 64 s.", "The learned potential PET-OMat, finite-difference Hessian to precondition DFT's relaxation, 2 runs (2 atoms): 7 to 10 s each on 4 vCPUs.", "VASP, r²SCAN relaxation, 2 runs (2 atoms, 2 steps): 42 s (12×12×12 k-mesh) and 59 s (16×16×16 k-mesh) on 4 vCPUs (AMD EPYC).", "VASP, r²SCAN single point with band energies (2 atoms, 12×12×12 k-mesh, bands at 145 k-points): 35 s on 4 vCPUs (AMD EPYC).", "Together these used 14 vCPU-minutes."]}}